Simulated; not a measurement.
{"film": "amorphous In–Ga–Zn oxide (In:Ga:Zn = 1:3:6)", "defect": "an oxygen vacancy", "series": "Oxygen vacancies in amorphous In–Ga–Zn oxide (In:Ga:Zn = 1:3:6), from site to site", "method": "Plane-wave PAW DFT in our DFT code, at the one k-point (¼, ¼, ¼) and at the film's own fixed lattice. r²SCAN found the structures, with the middle of a smooth cutoff at 330 eV in the searches and then at 540 eV. HSE06, DD-PBE0 and HISS are single points at those structures, at 510 eV. DD-PBE0 has 1/ε∞ = 0.288 of exact exchange, by the film's calculated ε∞, and HISS is a double range-separated hybrid. An even number of electrons was relaxed without spin, and then tested for a lower magnetic state in r²SCAN, but in the hybrids only at saddles with a narrow gap. \"HSE06, relaxed\" is no single point, but has each structure converged again in HSE06. At each charge DFT relaxed starting structures about the site, and for a full shell that stayed there a learned potential proposed more. The lowest form at the site was taken, which needn't be the lowest in the cell. Where hops were searched, it then settled, step by step, into any lower minimum that it reaches with its electrons kept, either over less than 0.2 eV or, if that minimum is no hop away, by a way no higher than its lowest hop. Values are for the settled form unless they say otherwise. A vacancy lies at that O site of the perfect film which is left over when all O are matched to those by the least movement, so it can move while trapped electrons stay on some of the same metals. An ionised one often settles at another site, and its main level then includes that move. Annealing, which wasn't done, would let an ionised one find lower sites and the glass close up further about it, and so raise its levels. A formation energy has the Fermi level at the conduction edge, counts O from ½O₂ and H from ½H₂ at rest, and has Kumagai and Oba's correction for a charge's images. A level (q/q′) is the Fermi level at which those charges tie. Levels are counted from the same method's conduction edge in the perfect cell, with its atoms at rest, so a negative one is in the gap and a positive one in the band. That edge is at Γ, from a 2×2×2 mesh. Electrons that spread over more than a quarter of the atoms are the band's, and give no value. Atoms' shares and charges, lengths and harmonic wavenumbers are r²SCAN's. A free energy adds the ideal gas and three modes for each atom that comes or goes, and no other change in the film's vibrations or edges. To see whether the glass itself had relaxed, each full shell's form was undone, with any missing O put back in the best of up to 25 holes. A form one hop away wasn't, and may include such a gain. It's the end of one of the lowest few hops, and others may end lower. In, Ga and Zn count as bonded to O within 2.65, 2.35 and 2.5 Å, and to H within 2.45, 2.2 and 2.25. A bond to O is broken or made if it passes that by 0.15 Å on both sides. Coordinates are in Å from the O, the vacant site, the H or the middle of two H.", "film's_making": "The film is modelled by 8 cubic, periodic and stoichiometric cells of 154 atoms, with no surface and no hydrogen of their own. A learned potential cooled each from a melt, at 10 K/ps from 1,900 to 700 K, at no pressure. r²SCAN relaxed the cells to zero pressure, though a cube keeps a shear stress of about 1 GPa, and aged them: it put a vacancy (neutral, and +2) or a proton at each O, or a hydride beside each metal atom, relaxed, undid that and relaxed again, and kept any form that was over 0.04 eV lower with no O–O or metal–metal bond. A wider search can still find lower ones. A sputtered or ALD film isn't made so, and its structure may differ.", "known_errors": "At 34 sites r²SCAN's search was repeated with twice the effort and another seed. Of their 60 forms, 49 kept their energy within 0.05 eV. Seven came out lower, by up to 0.4 eV (about 30% of r²SCAN's gap), and four higher, by up to 0.75. Forms in five compositions were relaxed again in cells eight times as large, in r²SCAN at the lower cutoff and with no new search. Some bare vacancies then gave their electrons to the band, and fell by 0.4 to 1.5 eV (30% of r²SCAN's gap or more), so the small cell can hold forms that a film wouldn't. They were all three neutral ones whose filled level lay within 0.3 eV of the conduction edge, three of 13 from there to 0.7, and seven of nine at +1 within 0.6, but none of 13 deeper forms. With electrons kept at the defect, 39 levels moved by 0.05 eV (root mean square; 4% of that gap), and 81 formation energies by 0.06, but 20 others, in which more than five atoms move over 0.5 Å, by 0.18 (15%). At the same structures, 16 r²SCAN levels differed in VASP by 0.04 eV, and 40 formation energies by 0.07 (root mean squares; 3 and 5% of the gap). From each method's conduction edge, 29 levels lay on average 0.57 eV higher in r²SCAN than in the RPA with G₀W₀'s edge, and 0.40 higher in HSE06 (19 and 14% of G₀W₀'s gap). DD-PBE0's and HISS's differed from the RPA's by 2 and 5% of it (root mean squares), though their gaps are 17% wider. Where the ionised vacancy barely stays at its site, how far it settles depends on the search. ", "lab_check": "We found no measured thermodynamic level or formation energy of this defect in an amorphous film, so those and their trends with composition are unchecked. In crystalline ZnO, each method makes the vacancy deep, with no stable +1 charge, as is observed. Its filled level's depth there was 32% (1.0 eV) less than its absorption peak's energy in HSE06, which misses our bar of 0.8 eV, and 9 to 11% less in DD-PBE0 and HISS. With no bar set, 53 neutral vacancies' filled levels in amorphous InGaZnO₄ were compared with the mean optical depths of states in two sorts of transistor, which were put down to vacancies only by comparison with DFT. On average HSE06's were 17 and 31% too shallow, DD-PBE0's 36 and 13% too deep, and HISS's within 15%. HSE06's gap of amorphous InGaZnO₄ is 21% under measured ones, and DD-PBE0's and HISS's are 8 to 9% over.", "cell": {"atoms": "In7 Ga21 Zn42 O84", "side_Å": 12.38, "film's_density_g/cm³": 5.44}, "site": "cell 2, site 146 (GaZn2), an O that was chosen at random, apart from its cell's others", "that_O_in_the_perfect_film": {"its_metals_(and_how_many_O_each_has)": "Ga at 1.79 Å (4 O), Zn at 1.90 Å (4 O), Zn at 2.00 Å (4 O)", "Bader_charge_e": -1.3, "electron's_potential_energy_over_the_mean_at_O_eV": 0.17, "atoms_within_3.5_Å_xyz": "O 0.00 0.00 0.00; Ga 0.76 1.12 -1.18; Zn 0.36 -1.83 -0.35; Zn -0.29 -0.32 1.95; Zn -0.96 2.26 0.92; O 0.16 -2.20 1.75; O 1.12 2.25 1.40; O -2.22 -0.80 -1.78; O -1.59 1.06 2.32; O 0.09 2.84 -1.11; O 2.60 1.06 -1.19; O 2.40 -1.92 0.16; O 0.40 0.73 -2.98; Ga -3.10 0.44 -0.80; O -2.45 2.12 -0.52; O -0.39 -3.05 -1.55"}, "cell's_gap_eV": {"r²SCAN": 1.45, "HSE06": 2.64, "DD-PBE0": 3.71, "HISS": 3.54, "HSE06, relaxed": 2.67}, "calculated_static_permittivity_in_the_correction": 11.7, "charges": [{"charge": "+2", "starting_structures": "28, of which 17 went to another place or bonding", "has_settled_at_another_O_site": {"its_metals_(and_how_many_O_each_has)": "Ga at 1.88 Å (4 O), Zn at 2.03 Å (4 O), Zn at 2.09 Å (4 O), Zn at 2.16 Å (5 O)", "Bader_charge_e": -1.31, "electron's_potential_energy_over_the_mean_at_O_eV": 0.0}, "from_the_chosen_site_Å": 3.09, "film's_change": {"furthest_move": "O by 1.94 Å", "move_over_0.5_Å": "8 O, 5 Zn and 2 Ga", "bonds_broken": "2 Ga–O and 8 Zn–O", "bonds_made": "2 Ga–O and 7 Zn–O"}, "atoms_within_3.5_Å_xyz": "O 0.56 -1.05 1.51; Zn 1.13 -1.70 -0.25; O -0.12 1.88 1.46; O -0.68 -2.06 -0.98; Zn -2.19 -0.89 -0.38; Ga 0.83 0.58 2.28; O 2.43 -0.32 -0.92; O -2.56 1.10 -0.46; Ga -1.60 2.32 0.47; Zn 0.91 2.53 -1.67; Ga 3.09 1.05 0.22; O -2.40 -1.66 1.51; Zn -0.49 -2.34 2.36; O 2.65 0.69 1.98; O 1.10 1.24 -3.01", "formation_energy_eV": {"r²SCAN": 2.37, "HSE06": 2.58, "DD-PBE0": 3.49, "HISS": 3.35}, "of_which_the_images'_correction_in_r²SCAN_eV": 0.32, "formation_energy_at_the_chosen_site,_before_it_settles_eV": {"r²SCAN": 2.85, "HSE06": 3.12, "DD-PBE0": 4.07, "HISS": 4.08}}, {"charge": "+1", "starting_structures": "3, of which 1 gave electrons to the conduction band", "trapped_electrons": {"of_the_highest_filled_level": "Ga with 3 O has 24% (and gains 0.49 e), Zn with 4 O has 15% (and gains 0.19 e)", "closest_of_those_metals": "Ga–Zn at 2.72 Å, against 3.09 in the perfect film"}, "film's_change": {"furthest_move": "Zn by 1.14 Å", "move_over_0.5_Å": "1 Zn, 2 O and 1 Ga", "bonds_broken": "1 Ga–O and 2 Zn–O", "bonds_made": "1 Ga–O and 1 Zn–O"}, "trapped_electrons'_Kohn–Sham_level_eV": {"r²SCAN": -1.4, "HSE06": -2.17, "DD-PBE0": -3.18, "HISS": -2.9, "HSE06, relaxed": -2.11}, "formation_energy_eV": {"r²SCAN": 4.29, "HSE06": 4.48, "DD-PBE0": 5.04, "HISS": 5.36, "HSE06, relaxed": 4.49}, "of_which_the_images'_correction_in_r²SCAN_eV": 0.14}, {"charge": "0", "starting_structures": "31, of which 9 gave electrons to the conduction band", "trapped_electrons": {"of_the_highest_filled_level": "Ga with 3 O has 21% (and gains 0.71 e), Zn with 3 O has 18% (and gains 0.42 e)", "closest_of_those_metals": "Ga–Zn at 2.45 Å, against 3.09 in the perfect film"}, "film's_change": {"furthest_move": "Zn by 0.37 Å"}, "atoms_within_3.5_Å_xyz": "Zn 0.37 -1.46 -0.40; Ga 0.68 0.84 -1.18; Zn -0.38 -0.40 2.13; Zn -0.92 2.26 0.85; O 0.16 -2.12 1.66; O 1.09 2.17 1.41; O -2.14 -0.75 -1.70; O 0.09 2.66 -1.12; O -1.57 1.03 2.25; O 2.56 1.07 -1.20; O 2.44 -1.88 0.17; O 0.37 0.71 -3.07; O -0.34 -2.99 -1.33; Ga -3.16 0.45 -0.82; O -2.48 2.12 -0.50", "trapped_electrons'_Kohn–Sham_level_eV": {"r²SCAN": -1.12, "HSE06": -1.85, "DD-PBE0": -2.82, "HISS": -2.45, "HSE06, relaxed": -1.88}, "formation_energy_eV": {"r²SCAN": 3.41, "HSE06": 3.26, "DD-PBE0": 3.34, "HISS": 3.67, "HSE06, relaxed": 3.26}, "a_lower_form_one_hop_away": {"hop": "the vacancy moves", "barrier_in_r²SCAN_eV": 1.12, "formation_energy_eV": {"r²SCAN": 2.8, "HSE06": 2.63, "DD-PBE0": 2.72, "HISS": 3.02, "HSE06, relaxed": 2.63}}}], "level_(+2/0)_from_the_conduction_edge_eV": {"r²SCAN": 0.52, "HSE06": 0.34, "DD-PBE0": -0.07, "HISS": 0.16}, "that_level_with_the_lower_forms_one_hop_away_eV": {"r²SCAN": 0.21, "HSE06": 0.03, "DD-PBE0": -0.39, "HISS": -0.16}, "stable_charge_at_the_conduction_edge,_before_any_hop": {"r²SCAN": "+2", "HSE06": "+2", "DD-PBE0": "0", "HISS": "+2"}, "those_methods_agree_on_it": false, "levels_with_every_charge_at_the_chosen_site_eV": {"(+2/0)": {"r²SCAN": 0.28, "HSE06": 0.07, "DD-PBE0": -0.36, "HISS": -0.21}, "(+2/+1)": {"r²SCAN": 1.45, "HSE06": 1.36, "DD-PBE0": 0.97, "HISS": 1.28}, "(+1/0)": {"r²SCAN": -0.88, "HSE06": -1.22, "DD-PBE0": -1.7, "HISS": -1.69, "HSE06, relaxed": -1.23}}, "correlation_energy_U_there,_the_second_electron's_level_less_the_first's_eV": {"r²SCAN": -2.33, "HSE06": -2.58, "DD-PBE0": -2.67, "HISS": -2.97}, "notes": ["At charge +2, relaxing in HSE06 led to another structure, with a move of 1.2 Å, so that has no value.", "At charge +2, the film doesn't go back once the defect is undone, but in r²SCAN stays 0.06 eV over where it began.", "In HISS, the other charge is the stable one after that hop."], "note_on_the_runs": "A run of rough relaxations has up to four, with the time of all and the steps of the longest.", "run_times": ["rough r²SCAN relaxations of a search, in our DFT code, 25 runs (153 to 154 atoms): 32 to 624 s each on 8 vCPUs (AMD EPYC, Intel Xeon).", "relaxations with a learned potential, and not DFT, 2 runs (153 atoms): 3 to 5 s each on one shared H100.", "rough r²SCAN relaxations of a search, in our DFT code, 10 runs (153 to 154 atoms): 136 to 1,529 s each on 4 vCPUs (AMD EPYC, Intel Xeon).", "r²SCAN relaxation and single point, in our DFT code, 5 runs (153 to 154 atoms): 132 to 1,312 s each on 8 vCPUs (AMD EPYC, Intel Xeon).", "single points in HSE06, DD-PBE0, HISS, with the search for lower states, in our DFT code, 4 runs (153 atoms): 38 to 157 s each on one H100.", "HSE06 relaxation and single point, in our DFT code, 4 runs (153 atoms): 21 to 69 s each on one H100.", "the molecule O₂ in each method, in our DFT code (2 atoms): 270 s on 8 vCPUs (AMD EPYC).", "r²SCAN force constants by finite differences, in our DFT code (154 atoms): 149 s on 8 vCPUs (AMD EPYC).", "r²SCAN relaxation and single point, in our DFT code (154 atoms): 11 s on one H200.", "single points in HSE06, DD-PBE0, HISS, with the search for lower states, in our DFT code (154 atoms): 33 s on one H200.", "HSE06 relaxation and single point, in our DFT code (154 atoms): 37 s on one H200.", "single points in r²SCAN, HSE06, DD-PBE0, HISS, with the search for lower states, in our DFT code (154 atoms): 103 s on one H200.", "single points in HSE06, with the search for lower states, in our DFT code (154 atoms): 30 s on one H200."]}